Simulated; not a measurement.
{"formula": "Rb3Er3PuS8", "space_group": "R-3m", "property": "band gap", "method": {"name": "HSE06, without phonons or spin–orbit coupling", "program": "our DFT code", "known_error": "We have no test on such magnets, and in our tests on four magnetic dioxides of actinides HSE06 missed the measured gap by 0.3 eV on average."}, "notes": ["The least direct gap is taken within one spin.", "Real 4f levels can lie within the gap, and absorb light below it.", "HSE06 with spin–orbit coupling isn't set up here for magnets.", "Spin–orbit coupling, which is left out, splits a partly filled f shell, and may change this gap markedly.", "Coordinates of k are in the reciprocal axes of the conventional cell.", "The remaining notes are on the crystal's structure and ground state.", "Er is calculated as trivalent, with its 4f electrons held in the core, so their moment and levels are left out. Its PAW file is pslibrary's, regenerated with an added f projector that was set by agreement with VASP.", "A partly filled 5f shell has several states in r²SCAN, and a calculation can end in one that is up to 0.1 eV per atom above the lowest, with another gap and another ranking of the magnetic orders.", "r²SCAN puts the filled 5f levels of plutonium too high and the empty ones too low, so the real gap may be much wider than r²SCAN's.", "r²SCAN+rVV10 can choose the wrong magnetic order, or give one to a crystal that really has none."], "caution": "The crystal's structure or ground state is in some doubt; see the notes after the results.", "structure": {"cell": {"a": 7.945, "c": 23.112}, "sites": [["Rb", "9d", 0.5, 0, 0.5], ["Er", "9e", 0.5, 0, 0], ["Pu", "3a", 0, 0, 0], ["S", "6c", 0, 0, 0.2699], ["S", "18h", 0.1658, 0.8342, 0.0627]], "relaxed_in": "r²SCAN+rVV10", "starting_structure": "a calculated one from the Alexandria database"}, "values": {"band_gap_eV": 1.96, "gap_type": "indirect", "valence_top_at": "Γ", "conduction_bottom_at": "zone-boundary point k = (0, 0.5, 1)", "least_direct_gap_eV": 2.12, "least_direct_gap_at": "zone-boundary point k = (0, 0, 1.5)", "band_gap_with_spin_orbit_eV": null}, "ground_state": {"method": "r²SCAN+rVV10", "program": "our DFT code", "energy_above_hull_meV_per_atom": 15, "band_gap_eV": 0.83, "magnetic_order_without_4f_moments": "ferromagnetic", "kind_of_order_is_decided_in_this_method": false}, "notes_on_the_results": {"notes": ["Both edges belong to the majority spin.", "The remaining notes are on the crystal's structure and ground state.", "The ground state's moments on plutonium are the spins alone, without the orbital moments that spin–orbit coupling brings. The real moments on plutonium, and their order, may be quite different, or they may vanish.", "The magnetic order is undecided, since the lowest states are too close to rank with confidence.", "The gap depends on the order: in r²SCAN+rVV10 and on the same k-points, another state, with opposed spins and no net moment, has a gap that is 0.15 eV wider."]}, "run_times": {"this_property": ["Our DFT code, HSE06 single point with band energies, 2 runs (15 atoms, 3×3×3 k-mesh, bands at 6 k-points, spin-polarised): 13 to 18 min each on 16 vCPUs (Intel Xeon).", "Our DFT code, PBEsol+U single point, 3 runs (15 atoms, 9 k-points, spin-polarised): 12 to 94 s each on 4 vCPUs (Intel Xeon), summing to 2.6 min.", "Our DFT code, PBEsol+U search for the lowest filling of the orbitals (15 atoms, 9 k-points, spin-polarised, light settings): 99 s on 4 vCPUs (Intel Xeon).", "Together these used 8.5 vCPU-hours."]}}